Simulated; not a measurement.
{"formula": "KMnBr2F", "space_group": "P4/mmm", "property": "refractive index and optical absorption", "method": {"name": "r²SCAN+U+rVV10 by independent particles, moved to HSE06's gap, without excitons, local fields, phonons or spin–orbit coupling", "program": "dft", "known_error": "We have no test on magnets, and in our tests on 54 other crystals with direct gaps over 1.2 eV, it missed the refractive index measured below the gap by 3% on average."}, "notes": ["In a magnet one shift for all transitions is crude, and those within an ion's own shell, which colour many such crystals, are missing.", "The onsets share the error of HSE06's gap. We have no test on such salts of divalent manganese, and in our tests on ten ionic halides without moments, to which it gave 4 to 6 eV, HSE06 was 1.1 to 2.6 eV narrower than the measured band gap.", "The remaining notes are on the crystal's structure and ground state.", "In our tests on five chlorides and bromides, the gap in r²SCAN with a U was up to 1.5 eV too narrow. We have tested no fluoride, whose gap may be several eV too narrow.", "r²SCAN+U+rVV10 can choose the wrong magnetic order, or give one to a crystal that really has none."], "values": {"refractive_index_at_long_wavelengths": 1.76, "electronic_permittivity": 3.11, "refractive_index_at_589_nm": 1.8, "refractive_index_at_589_nm_by_polarisation": {"across c": 1.84, "along c": 1.7}, "birefringence_at_long_wavelengths": 0.127, "birefringence_at_589_nm": 0.141, "abbe_number": 34, "onset_of_direct_absorption_at_1_per_μm_eV": 5.39, "onset_above_band_gap_eV": 0.34, "onset_of_direct_absorption_at_10_per_μm_eV": 5.66, "direct_absorption_at_589_nm_per_μm": 0, "efficiency_of_an_ideal_solar_cell_0.5_μm_thick_by_direct_absorption_percent": 0.0}, "structure": {"cell": {"a": 5.455, "c": 4.046}, "sites": [["K", "1a", 0, 0, 0], ["Mn", "1d", 0.5, 0.5, 0.5], ["Br", "2e", 0, 0.5, 0.5], ["F", "1c", 0.5, 0.5, 0]], "relaxed_in": "r²SCAN+U+rVV10 (U = 1.7 eV on Mn)", "starting_structure": "a calculated one from the Alexandria database"}, "ground_state": {"method": "r²SCAN+U+rVV10", "program": "dft", "energy_above_hull_meV_per_atom": 27, "magnetic_order": "antiferromagnetic"}, "notes_on_the_results": {"notes": ["Every transition is moved up by 0.69 eV, which makes the least direct gap 5.15 eV, as in HSE06. The band gap in HSE06 is 5.05 eV, and without phonons nothing is absorbed between the two.", "The transition across r²SCAN+U+rVV10's least direct gap is forbidden or nearly so: its Kane energy 2|p|²/m is under 0.01 eV. The first transition at that point whose mean Kane energy is 1 eV or more lies 0.54 eV higher.", "Some polarisation reaches 1 per μm at 5.34 eV, and at 5.67 eV all of them do, a spread of 0.33 eV. By axis, it is first reached at 5.34 eV across c and 5.67 eV along c.", "Up to 12 eV, the mean ε₂, smoothed by 0.1 eV, has peaks of 3.1 at 6.2 eV and 4.3 at 9.9 eV."]}, "run_times": {"this_property": ["HSE06 single point with band energies (10 atoms, 3×3×3 k-mesh, bands at 5 k-points, spin-polarised): 33 s on 16 vCPUs (Intel Xeon).", "r²SCAN+U+rVV10 single point with independent-particle optics (10 atoms, 192 k-points, 48-point k-mesh for the optics, 100 bands, k·p interpolation between the k-points, spin-polarised): 2.1 min on 4 vCPUs (Intel Xeon).", "r²SCAN+U+rVV10 single point with independent-particle optics (10 atoms, 192 k-points, 1 k-point for the optics, 33 empty bands, spin-polarised): 63 s on 4 vCPUs (Intel Xeon).", "Together these used 22 vCPU-minutes."]}}